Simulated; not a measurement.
{"formula": "Rb3Ag2Cl5", "space_group": "Immm", "property": "refractive index and optical absorption", "method": {"name": "r²SCAN+rVV10 by independent particles, moved to HSE06's gap, without excitons, local fields, phonons or spin–orbit coupling", "program": "dft", "known_error": "In our tests on 54 crystals with direct gaps over 1.2 eV, it missed the refractive index measured below the gap by 3% on average, while Abbe numbers were about a quarter too high, and absorption near the edge was often only half the measured."}, "notes": ["The onsets share the error of HSE06's gap. In our tests on 80 compounds of Cu or Ag, HSE06 missed the measured gap by 0.35 eV on average, and was usually too narrow.", "The remaining notes are on the crystal's structure and ground state.", "r²SCAN+rVV10 puts Cu's and Ag's filled d levels too high, so such a compound's gap is typically 1 to 2 eV too narrow, and can close."], "structure": {"cell": {"a": 3.97, "b": 5.485, "c": 24.874}, "sites": [["Rb", "2a", 0, 0, 0], ["Rb", "4j", 0.5, 0, 0.3869], ["Ag", "4j", 0.5, 0, 0.2101], ["Cl", "2c", 0.5, 0.5, 0], ["Cl", "4i", 0, 0, 0.2819], ["Cl", "4j", 0.5, 0, 0.1077]], "relaxed_in": "r²SCAN+rVV10", "starting_structure": "a calculated one, made by putting other elements into a structure from the Materials Project or the Crystallography Open Database and relaxing it with the learned potential PET-OMat"}, "values": {"refractive_index_at_long_wavelengths": 1.74, "electronic_permittivity": 3.04, "refractive_index_at_589_nm": 1.77, "refractive_index_at_589_nm_by_polarisation": {"along a": 1.74, "along b": 1.79, "along c": 1.78}, "birefringence_at_long_wavelengths": 0.046, "birefringence_at_589_nm": 0.053, "abbe_number": 38, "onset_of_direct_absorption_at_1_per_μm_eV": 4.53, "onset_above_band_gap_eV": 0.9, "onset_of_direct_absorption_at_10_per_μm_eV": 5.75, "direct_absorption_at_589_nm_per_μm": 0, "efficiency_of_an_ideal_solar_cell_0.5_μm_thick_by_direct_absorption_percent": 0.0}, "ground_state": {"method": "r²SCAN+rVV10", "program": "dft", "energy_above_hull_meV_per_atom": 10, "magnetic_order": "none"}, "notes_on_the_results": {"notes": ["Every transition is moved up by 1.03 eV, which makes the least direct gap 4.40 eV, as in HSE06. The band gap in HSE06 is 3.64 eV, and without phonons nothing is absorbed between the two.", "The transition across r²SCAN+rVV10's least direct gap, at Γ, is weak: its Kane energy 2|p|²/m is 0.65 eV, as a mean over polarisations (2.0 along a, 0.00 along b and 0.00 along c). The first transition at that point whose mean Kane energy is 1 eV or more lies 0.41 eV higher.", "Some polarisation reaches 1 per μm at 4.42 eV, and at 4.89 eV all of them do, a spread of 0.47 eV. By axis, it is first reached at 4.42 eV along a, 4.89 eV along b and 4.78 eV along c.", "Up to 11 eV, the mean ε₂, smoothed by 0.1 eV, has a peak of 4.1 at 9.3 eV."]}, "run_times": {"this_property": ["HSE06 single point with band energies (10 atoms, 49 k-points, bands at 4 k-points): 16 s on 16 vCPUs (Intel Xeon).", "r²SCAN+rVV10 single point with independent-particle optics (10 atoms, 64 k-points, 99 bands, k·p interpolation between the k-points): 23 s on 4 vCPUs (AMD EPYC).", "r²SCAN+rVV10 single point with independent-particle optics (10 atoms, 64 k-points, 1 k-point for the optics, 22 empty bands): 24 s on 4 vCPUs (Intel Xeon).", "Together these used 7.4 vCPU-minutes."]}}